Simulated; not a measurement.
{"formula": "Be2MnBr6", "space_group": "Ibam", "property": "magnetic ground state among collinear orders", "method": {"name": "r²SCAN+U+rVV10 (U = 1.7 eV on Mn)", "program": "dft", "known_error": "On oxides and halides with a U in our tests, it told rightly whether a magnet has a net moment or is an antiferromagnet in 158 of 184, missed measured ordered moments by 0.3 μB on average, and gave an order to 10 of 11 that really have none. Its competing phases and elements may have used any of our builds. Put on one zero, their energies agreed within 0.13 meV per atom in nine of ten, but about one magnetic run in fifty ended in another state."}, "notes": ["The moments are spins alone, and a site's is that within a sphere whose radius is about 0.4 of its atom's shortest bond.", "In our tests on five chlorides and bromides, the gap in r²SCAN with a U was up to 1.5 eV too narrow."], "caution": "Some of these results are doubtful; see the notes after them.", "values": {"magnetic_order": "antiferromagnetic", "kind_of_order_is_decided_in_this_method": true, "net_moment_μB_per_formula_unit": 0.0, "site_moments_μB": {"Mn": [4.44, -4.44]}, "list_of_orders": [{"order": "spins opposed in all of the Mn–Mn pairs at 6.08 Å, none at 6.13 Å and none at 7.37 Å", "energy_meV_per_magnetic_atom": -2.3}, {"order": "spins opposed in all of the Mn–Mn pairs at 6.08 Å, all at 6.13 Å and half at 7.37 Å", "energy_meV_per_magnetic_atom": -2.2}, {"order": "the ground state's order (spins opposed in all of the Mn–Mn pairs at 6.08 Å, none at 6.13 Å and all at 7.37 Å)", "energy_meV_per_magnetic_atom": -2.1}, {"order": "spins opposed in half of the Mn–Mn pairs at 6.08 Å, none at 6.13 Å and half at 7.37 Å", "energy_meV_per_magnetic_atom": -1.1}, {"order": "parallel spins", "energy_meV_per_magnetic_atom": 0}]}, "structure": {"cell": {"a": 6.128, "b": 13.4, "c": 12.166}, "sites": [["Be", "8j", 0.1448, 0.1775, 0], ["Mn", "4a", 0, 0, 0.25], ["Br", "8j", 0.2151, 0.8304, 0], ["Br", "16k", 0.2278, 0.394, 0.3524]], "relaxed_in": "r²SCAN+U+rVV10 (U = 1.7 eV on Mn)", "starting_structure": "a calculated one from the Alexandria database"}, "ground_state": {"method": "r²SCAN+U+rVV10", "program": "dft", "energy_above_hull_meV_per_atom": 52}, "notes_on_the_results": {"notes": ["By their coarse meshes of k-points, the list's energies can be several meV off.", "Spins are opposed in all of the Mn–Mn pairs at 6.08 Å and in none at 6.13 Å. The spins form alternating (011) layers, 4.5 Å apart. With its spins parallel, the net moment is 5.00 μB per formula unit, which counts the spin outside the spheres too.", "This is the lowest state found from eight collinear starts. The list's distances and energies, per Mn, are from rougher runs with fewer k-points, on the structure relaxed from parallel spins. With the full k-points, and relaxed only where that promised a gain, this state lies 2.1 meV per Mn below parallel spins. Relaxing this order promised next to no gain, so its structure is the one to which the parallel start relaxed. The order that is lowest in the list has no final run to set against this one, so the pattern of the opposed spins is in doubt. The list leaves out further states, from −1.1 up."]}}